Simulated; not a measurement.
{"formula": "Rb3UTe4", "space_group": "P2/c", "property": "refractive index and optical absorption", "method": {"name": "r²SCAN+rVV10 by independent particles, moved to HSE06's gap, without excitons, local fields, phonons or spin–orbit coupling", "program": "dft", "known_error": "We have no test on magnets, and in our tests on 54 other crystals with direct gaps over 1.2 eV, it missed the refractive index measured below the gap by 3% on average."}, "notes": ["Spin–orbit coupling, which is left out, splits a partly filled f shell, and may change the gap and this spectrum markedly.", "The onsets share the error of HSE06's gap. We have no test on such magnets, and in our tests on four magnetic dioxides of actinides HSE06 missed the measured gap by 0.3 eV on average.", "The remaining notes are on the crystal's structure and ground state.", "A partly filled 5f shell has several states in r²SCAN, and a calculation can end in one that is up to 0.1 eV per atom above the lowest, with another gap and another ranking of the magnetic orders.", "The ground state's moments on uranium are the spins alone, without the orbital moments that spin–orbit coupling brings. The real moments on uranium, and their order, may be quite different, or they may vanish.", "With moments on an open 5f shell, the gap in r²SCAN+rVV10 was typically one to two thirds of HSE06's in our tests, both without spin–orbit coupling, which may narrow them.", "r²SCAN+rVV10 can choose the wrong magnetic order, or give one to a crystal that really has none."], "caution": "The crystal's structure or ground state is in some doubt; see the notes after the results.", "structure": {"cell": {"a": 8.9, "b": 9.986, "c": 8.038, "beta": 109.46}, "sites": [["Rb", "2e", 0, 0.1096, 0.25], ["Rb", "2e", 0, 0.6064, 0.25], ["Rb", "2f", 0.5, 0.3891, 0.25], ["U", "2f", 0.5, 0.8806, 0.25], ["Te", "4g", 0.2789, 0.3235, 0.5411], ["Te", "4g", 0.3097, 0.1019, 0.002]], "relaxed_in": "r²SCAN+rVV10", "starting_structure": "a calculated one from the Alexandria database"}, "values": {"refractive_index_at_long_wavelengths": 2.51, "electronic_permittivity": 6.3, "refractive_index_at_589_nm": 2.6, "refractive_index_at_589_nm_by_polarisation": {"along b": 2.6, "at 30° from a": 2.45, "at 50° from c": 2.78}, "birefringence_at_long_wavelengths": 0.253, "birefringence_at_589_nm": 0.325, "abbe_number": null, "onset_of_direct_absorption_at_1_per_μm_eV": 1.41, "onset_above_band_gap_eV": 0.13, "onset_of_direct_absorption_at_10_per_μm_eV": 1.59, "direct_absorption_at_589_nm_per_μm": 22, "efficiency_of_an_ideal_solar_cell_0.5_μm_thick_by_direct_absorption_percent": 29.5}, "ground_state": {"method": "r²SCAN+rVV10", "program": "dft", "energy_above_hull_meV_per_atom": 31, "magnetic_order": "antiferromagnetic"}, "notes_on_the_results": {"notes": ["Every transition is moved up by 0.50 eV, which makes the least direct gap 1.38 eV, as in HSE06. The band gap in HSE06 is 1.28 eV, and without phonons nothing is absorbed between the two.", "The transition across r²SCAN+rVV10's least direct gap is forbidden or nearly so: its Kane energy 2|p|²/m is under 0.01 eV. The first transition at that point whose mean Kane energy is 1 eV or more lies 2.01 eV higher.", "The polarisations' onsets lie close together: their spread, from where one reaches 1 per μm to where all do, is 0.04 eV.", "Up to 8 eV, the mean ε₂, smoothed by 0.1 eV, has peaks of 4.6 at 2.1 eV, 3.7 at 3.4 eV, 6.3 at 4.1 eV and 4.7 at 7.2 eV.", "Light of 589 nm lies above the direct gap, so the index there is the real part of a complex one, which we haven't tested and which can change fast with the wavelength. The mean index doesn't rise from 656 nm to 486, where it is 2.83 and 2.28, so it has no Abbe number.", "Sunlight (AM1.5G) offers 36.3 mA/cm² above the band gap of 1.28 eV, of which a film 500 nm thick on a mirror, with no reflection at its front, absorbs 32.6 by direct transitions. With only the radiative loss of a perfect absorber with that gap, a film's efficiency would be 29.5%.", "In a magnet one shift for all transitions is crude, and those within an ion's own shell, which colour many such crystals, are missing. With uranium, spin–orbit coupling could lower the edge by anything from almost nothing to about 1.2 eV, and no value from this spectrum is corrected for that. If p, d or f levels of uranium and Te form a band edge, spin–orbit coupling mixes them, which can brighten a weak or forbidden transition, though not one that parity forbids. r²SCAN+rVV10 misplaces the f levels of uranium, so the transitions from or to them are unreliable.", "The remaining notes are on the crystal's structure and ground state.", "The ground state's band edges weren't searched for again with spin–orbit coupling, so its gap with that may be too wide."]}, "run_times": {"this_property": ["HSE06 single point with band energies, 2 runs (32 atoms, 4 k-points, bands at 7 k-points, spin-polarised): 57 to 74 min each on 32 vCPUs (AMD EPYC).", "PBEsol+U single point, 2 runs (32 atoms, 4 k-points, spin-polarised): 76 s to 3.7 min each on 4 vCPUs.", "PBEsol+U search for the lowest filling of the orbitals (32 atoms, 4 k-points, spin-polarised, light settings): 93 s on one H100 GPU.", "r²SCAN+rVV10 single point with independent-particle optics (32 atoms, 36 k-points, 270 empty bands, k·p interpolation between the k-points, spin-polarised): 44 min on 32 vCPUs (AMD EPYC).", "r²SCAN+rVV10 single point with independent-particle optics (32 atoms, 36 k-points, 1 k-point for the optics, 105 empty bands, spin-polarised): 1.8 min on 16 vCPUs (AMD EPYC).", "Together these used 94 vCPU-hours and 93 s of an H100."]}}